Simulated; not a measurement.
{"formula": "BaZrO3", "space_group": "I4/mcm", "property": "dielectric response", "method": {"name": "r²SCAN perturbation theory, at 0 K", "program": "dft", "known_error": "In our tests against measurements, in r²SCAN, electronic permittivities under 5, in transition metals' compounds, were typically 10% off (4 crystals), and static ones over 40 were from 6 to 130% too high, the largest worst (8, mostly measured at room temperature)."}, "notes": ["The indices and the reflectance, at normal incidence, hold well below the gap and above the vibrations, and the polarisability is by Clausius and Mossotti's relation. A single permittivity is a mean over directions, and the single index and the reflectance follow from the mean electronic permittivity. The principal indices are listed lowest first, and the birefringence is their spread.", "Tensors have x along a and y in the plane of a and b, and a Born tensor is that of the atom at its site's listed position, with a row for each direction of the field. An element's sites are numbered in the structure's order.", "The listed frequencies are harmonic, at Γ and transverse, with each degenerate set given once. Stability away from Γ wasn't calculated.", "The remaining notes are on the crystal's structure and ground state.", "The gap in r²SCAN is typically 20 to 30% too narrow, by our tests."], "caution": "Some of these results are doubtful; see the notes after them.", "values": {"static_permittivity": 53.2, "electronic_permittivity": 4.49, "ionic_permittivity": 48.8, "refractive_index": 2.12, "principal_refractive_indices": [2.118, 2.118, 2.119], "birefringence": 0.001, "reflectance_below_the_gap": 0.129, "electronic_polarisability_Å3_per_formula_unit": 9.54, "static_permittivity_tensor": [[53.3, 0, 0], [0, 53.3, 0], [0, 0, 53.0]], "electronic_permittivity_tensor": [[4.49, 0, 0], [0, 4.49, 0], [0, 0, 4.49]], "born_charges_e": [{"site": "Ba", "mean": 2.71, "tensor": [[2.71, 0, 0], [0, 2.71, 0], [0, 0, 2.72]]}, {"site": "Zr", "mean": 6.01, "tensor": [[6.01, -0.04, 0], [0.04, 6.01, 0], [0, 0, 6.02]]}, {"site": "O1", "mean": -2.91, "tensor": [[-2.0, 0, 0], [0, -2.0, 0], [0, 0, -4.73]]}, {"site": "O2", "mean": -2.91, "tensor": [[-3.36, 1.37, 0], [1.37, -3.36, 0], [0, 0, -2.0]]}], "infrared_active_frequencies_cm-1": [106, 106, 198, 198, 200, 303, 494, 494], "permittivity_that_each_adds": [18.3, 9.03, 12.5, 6.49, 0.44, 0.01, 1.32, 0.66], "other_optical_frequencies_cm-1": [9, 33, 101, 101, 201, 303, 367, 368, 532, 532, 799], "highest_polar_longitudinal_frequency_cm-1": 691}, "measured": ["The measured highest infrared-active phonon that isn't an LO mode is 516 cm⁻¹, at room temperature, by infrared reflectivity, on a single crystal, for the crystal whose published structure has space group Pm-3m (Gim et al., arXiv:2206.14042, 2022).", "The measured static permittivity is 36, by dielectric measurements, on a polycrystal, for the crystal whose published structure has space group Pm-3m (Levin et al., Journal of Solid State Chemistry, 2003).", "A measured frequency includes anharmonicity, which a harmonic one leaves out, and a mode that the measurement doesn't see can lie higher.", "A static permittivity can change greatly with temperature where a phonon is soft.", "Measured on BaZrO3 (Pm-3m): electronic permittivity 4.", "Measured on BaZrO3 (cubic perovskite, Pm-3m): highest zone-centre phonon 516 cm⁻¹ (single crystal, infrared reflectivity with Kramers-Kronig analysis).", "Measured on BaZrO3 (Pm-3m): static permittivity 40 (ceramic, at 7 GHz).", "Measured on BaZrO3 (perovskite, Pm-3m): static permittivity 43 (298 K).", "Measured on BaZrO3 (Pm-3m): static permittivity 43 (ceramic, at 1 MHz)."], "structure": {"cell": {"a": 5.945, "c": 8.412}, "sites": [["Ba", "4b", 0, 0.5, 0.25], ["Zr", "4c", 0, 0, 0], ["O", "4a", 0, 0, 0.25], ["O", "8h", 0.2428, 0.7428, 0]], "relaxed_in": "r²SCAN", "starting_structure": "a calculated one from the Materials Project"}, "ground_state": {"method": "r²SCAN", "program": "dft", "energy_above_hull_meV_per_atom": 0, "magnetic_order": "none"}, "notes_on_the_results": {"notes": ["Of the 48.8 that the ions add to the mean permittivity, 18.3 comes from the vibration at 106 cm⁻¹ (kinetic energy 45% Ba, 43% O and 12% Zr), 12.5 from that at 198 cm⁻¹ (52% Zr and 43% O) and 9.03 from that at 106 cm⁻¹ (45% Ba, 43% O and 13% Zr). The polar vibrations' mean frequency, weighted by what each adds and taken over inverse squares, is 129 cm⁻¹.", "The lowest optical vibration's kinetic energy is 100% O, and the highest one's 100% O.", "The lowest frequency is too near zero to tell whether the crystal would distort, since for such a vibration a real one under 20 cm⁻¹ can't be told from an imaginary one.", "The structure's symmetry forbids piezoelectricity."]}, "run_times": {"this_property": ["r²SCAN DFPT Γ-point phonons, permittivity and Born charges with their ground state (10 atoms, 75 k-points, 144-point k-mesh for the field's response in a reduced basis): 2.1 min on 16 vCPUs (AMD EPYC)."]}}